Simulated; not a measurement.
{"material": "amorphous Ge₅₄Si₂₆Ti₂₀ oxide", "family": "optical oxide films and glasses", "design": {"base": "Ge", "second": "Ti", "second_percent": 20, "third": "Si", "third_percent": 26, "fourth": null, "fourth_percent": 0}, "nominal_atomic_percent": {"Ge": 18.0, "O": 66.67, "Si": 8.67, "Ti": 6.67}, "method": "One cell of this glass, which learned potentials quenched from the melt and DFT then relaxed. One cell's values scatter about the glass's. Springs kept the hot anions from pairing. So fast a quench leaves more disorder than a real glass has, and the composition may really crystallise or unmix. VASP then calculated the cells in r²SCAN+rVV10 at one k-point, without spin. A cell counts as relaxed if no force is over 0.15 eV/Å. A learned potential proposes how the ions follow a strain or a field, and directions in which it slides are pinned. That can leave one cell's modulus a fifth too high. The moduli are Voigt's averages, an upper bound. Neighbours are counted within 1.32 times the cation's usual distance to its three nearest anions, and their means are over the cations. The mean bond length averages each kind of bond's median. The formation energy is from the elements' crystals and molecules, whose runs had their own cutoff and k-meshes, with no correction. The electrons' responses are plain r²SCAN's. The spectrum is of independent electrons on a finer mesh, with the empty bands raised by HSE06's shift. Tauc's line is fitted where α is 30,000 to 200,000 per cm, and no gap is given where it ends well below the cells' lowest transitions. The index is at 633 nm, from ε∞ in a finite field, with that spectrum's dispersion.", "check_against_measurements": {"summary": "Against measurements on dense films and bulk glasses of oxides and oxynitrides, this method's mean error, and its root-mean-square error in a change, were: density 1% low and 5% (45 cases); Young's modulus 18% low and 21% (29 cases); index 1% high and 3% (34 cases); dielectric constant κ 3% low and 37% (76 cases); Tauc gap 13% low and 23% (31 cases, and 1 with no value). Over amorphous materials of all sorts, they were 1% high and 2% for 50 bond lengths, and 1% high and 13% for 53 coordination numbers. No formation energy or thermal conductivity was compared.", "properties": {"density": {"bar": "met", "least_change_taken_as_resolved": "12%"}, "Young's modulus": {"bar": "missed, with an error in a change of 21% (23% among films), against a bar of 11% and 64% for predicting no change", "least_change_taken_as_resolved": "26%"}, "refractive index": {"bar": "missed, with an error in a change of 4.1% among films, against a bar of 3.5% and 19% for predicting no change", "least_change_taken_as_resolved": "7%"}, "dielectric constant κ": {"bar": "missed, with an error in a change of 37% (45% among films), against a bar of 15% and 90% for predicting no change", "least_change_taken_as_resolved": "57%"}, "Tauc gap": {"bar": "missed, with an error in a change of 23%, against a bar of 9% and 39% for predicting no change", "least_change_taken_as_resolved": "26%"}, "mean bond length": {"bar": "missed, with an error in a change of 2.7% among films, against a bar of 2% and 22% for predicting no change", "least_change_taken_as_resolved": "4%"}, "mean coordination number": {"bar": "missed, with an error in a change of 13% (15% among films), against a bar of 10% and 69% for predicting no change", "least_change_taken_as_resolved": "17%"}}}, "atoms_in_the_cell": {"Ge": 18, "O": 66, "Si": 8, "Ti": 7}, "density_g_per_cm3": 3.058, "youngs_modulus_gpa": 44.983, "mean_coordination": 4.091, "mean_bond_length_angstrom": 1.733, "formation_energy_ev_per_atom": -2.35, "static_dielectric_constant": 5.762, "refractive_index": 1.649, "tauc_gap_ev": 4.908, "bulk_modulus_gpa": 31.091, "shear_modulus_gpa": 17.866, "electronic_dielectric_constant": 2.653, "hse06_gap_between_levels_at_gamma_ev": 5.218, "failures": [], "structure_from_the_learned_potential": {"cubic_cell_side_angstrom": 11.719, "positions_angstrom": {"Ge": [[1.538, 0.104, 11.145], [10.791, 10.826, 10.015], [9.111, 6.903, 7.761], [9.728, 11.51, 7.289], [2.103, 2.026, 1.669], [6.88, 8.935, 0.607], [10.364, 3.303, 4.912], [4.501, 5.37, 7.131], [3.669, 6.532, 4.386], [9.669, 6.327, 4.714], [8.723, 2.629, 0.383], [6.443, 4.578, 0.976], [0.678, 1.591, 6.595], [3.491, 4.819, 1.604], [7.851, 2.303, 6.882], [3.971, 9.286, 3.03], [9.942, 8.46, 0.142], [6.505, 7.496, 6.76]], "O": [[7.769, 3.563, 1.524], [11.014, 0.961, 7.445], [9.459, 10.954, 8.922], [9.161, 3.613, 10.731], [7.817, 8.08, 7.729], [4.913, 10.592, 2.38], [2.133, 3.748, 1.625], [10.96, 7.522, 10.796], [0.185, 2.965, 5.657], [9.002, 3.239, 5.984], [6.68, 4.776, 10.959], [8.259, 8.023, 11.685], [3.533, 6.032, 0.359], [6.112, 5.938, 7.555], [8.655, 6.559, 3.33], [5.351, 0.965, 4.049], [0.696, 9.083, 6.266], [4.49, 5.341, 5.369], [0.036, 0.522, 10.324], [10.044, 2.085, 3.71], [10.61, 4.914, 4.291], [9.022, 5.937, 6.304], [10.045, 10.198, 6.186], [1.338, 0.29, 5.64], [10.428, 11.585, 2.326], [3.79, 1.883, 6.077], [8.948, 5.836, 9.094], [4.1, 1.406, 8.689], [3.024, 9.696, 7.017], [10.232, 2.168, 1.076], [7.0, 8.724, 2.344], [0.636, 10.076, 3.608], [10.687, 8.599, 1.724], [5.945, 0.984, 1.499], [1.816, 2.256, 7.732], [5.373, 8.789, 6.775], [3.211, 10.075, 4.361], [2.387, 7.288, 5.274], [2.874, 11.243, 10.194], [0.661, 1.603, 2.539], [7.118, 10.6, 0.217], [4.87, 10.58, 8.715], [1.164, 7.279, 8.272], [7.614, 3.157, 8.384], [5.117, 11.36, 6.263], [3.378, 1.11, 2.411], [6.859, 7.232, 5.096], [0.312, 9.754, 9.388], [10.501, 7.849, 4.975], [3.031, 8.61, 1.731], [2.107, 1.641, 11.699], [2.302, 8.158, 10.712], [6.293, 2.173, 6.141], [4.748, 7.808, 3.698], [1.108, 10.73, 0.737], [5.347, 8.383, 11.686], [3.974, 3.89, 7.851], [8.268, 0.598, 6.857], [6.305, 5.995, 1.993], [3.053, 5.658, 3.06], [10.479, 7.978, 7.657], [7.801, 1.313, 11.419], [4.903, 3.807, 1.373], [5.355, 0.451, 10.746], [3.576, 6.752, 7.634], [10.146, 10.2, 11.507]], "Si": [[4.286, 0.082, 9.608], [5.165, 1.13, 5.631], [10.822, 8.766, 6.268], [3.428, 2.376, 7.585], [10.771, 1.447, 2.417], [4.862, 0.5, 2.593], [6.543, 0.382, 0.116], [4.604, 10.132, 7.182]], "Ti": [[0.715, 8.063, 9.819], [3.603, 7.827, 0.189], [6.941, 7.166, 3.259], [1.586, 10.319, 5.102], [11.554, 10.213, 1.972], [7.97, 4.41, 9.673], [2.331, 7.906, 7.023]]}}, "structure_relaxed_by_dft": {"cubic_cell_side_angstrom": 11.665, "positions_angstrom": {"Ge": [[1.511, 0.06, 11.091], [10.699, 10.746, 9.965], [9.068, 6.895, 7.725], [9.647, 11.462, 7.237], [2.089, 2.011, 1.654], [6.848, 8.907, 0.599], [10.321, 3.291, 4.885], [4.478, 5.336, 7.117], [3.643, 6.517, 4.364], [9.637, 6.316, 4.666], [8.701, 2.618, 0.38], [6.408, 4.544, 0.988], [0.664, 1.585, 6.582], [3.441, 4.807, 1.588], [7.801, 2.331, 6.853], [3.973, 9.265, 3.0], [9.895, 8.376, 0.168], [6.465, 7.463, 6.719]], "O": [[7.745, 3.538, 1.539], [10.934, 0.965, 7.423], [9.373, 10.867, 8.858], [9.171, 3.631, 10.701], [7.765, 8.073, 7.692], [4.891, 10.562, 2.29], [2.078, 3.737, 1.573], [10.92, 7.443, 10.766], [0.2, 2.967, 5.635], [8.95, 3.26, 5.948], [6.649, 4.756, 10.916], [8.208, 7.934, 11.659], [3.5, 6.02, 0.339], [6.094, 5.904, 7.525], [8.645, 6.572, 3.264], [5.358, 0.954, 4.028], [0.702, 9.074, 6.276], [4.451, 5.316, 5.352], [11.663, 0.5, 10.296], [9.999, 2.033, 3.723], [10.567, 4.892, 4.232], [9.0, 5.923, 6.267], [9.981, 10.174, 6.105], [1.332, 0.287, 5.628], [10.391, 11.462, 2.362], [3.744, 1.883, 6.038], [8.923, 5.84, 9.071], [4.092, 1.359, 8.636], [2.992, 9.7, 6.961], [10.185, 2.094, 1.082], [6.95, 8.722, 2.343], [0.704, 9.966, 3.637], [10.658, 8.511, 1.745], [5.965, 1.011, 1.486], [1.795, 2.229, 7.74], [5.31, 8.739, 6.667], [3.29, 10.093, 4.351], [2.38, 7.333, 5.243], [2.837, 11.144, 10.12], [0.666, 1.557, 2.542], [7.134, 10.565, 0.204], [4.856, 10.475, 8.68], [1.128, 7.215, 8.204], [7.588, 3.165, 8.369], [5.126, 11.342, 6.261], [3.386, 1.14, 2.41], [6.844, 7.167, 5.066], [0.298, 9.69, 9.338], [10.488, 7.826, 4.938], [2.997, 8.571, 1.727], [2.107, 1.594, 11.637], [2.297, 8.153, 10.617], [6.232, 2.233, 6.123], [4.739, 7.774, 3.665], [1.097, 10.641, 0.754], [5.311, 8.368, 11.624], [3.949, 3.861, 7.844], [8.192, 0.618, 6.807], [6.26, 5.978, 1.986], [2.999, 5.629, 3.055], [10.419, 7.993, 7.63], [7.759, 1.345, 11.301], [4.857, 3.784, 1.376], [5.305, 0.413, 10.716], [3.559, 6.727, 7.623], [10.05, 10.11, 11.449]], "Si": [[4.259, 0.038, 9.562], [5.139, 1.155, 5.601], [10.778, 8.755, 6.229], [3.404, 2.349, 7.563], [10.722, 1.382, 2.432], [4.868, 0.519, 2.563], [6.53, 0.39, 0.096], [4.588, 10.094, 7.13]], "Ti": [[0.698, 7.994, 9.763], [3.57, 7.813, 0.173], [6.923, 7.15, 3.234], [1.659, 10.269, 5.129], [11.538, 10.103, 2.03], [7.959, 4.412, 9.653], [2.316, 7.888, 7.011]]}}, "run_times": ["melt and quench on the learned potential PET-MAD-S 1.6 (with VASP's single points, to correct its pressure), 6 runs (99 to 102 atoms): 3,785 to 10,207 s each on 4 vCPUs (AMD EPYC, Intel Xeon).", "r²SCAN+rVV10 relaxation in VASP, 6 runs (99 to 102 atoms): 848 to 2,842 s each on 16 vCPUs (AMD EPYC, Intel Xeon).", "r²SCAN response to a field in VASP, 4 runs (99 to 102 atoms): 1,240 to 4,559 s each on 16 vCPUs (AMD EPYC, Intel Xeon).", "r²SCAN response to a field in VASP (again, by damped steps, as the Born charges had missed their sum rule), 3 runs (99 to 102 atoms): 1,809 to 4,408 s each on 16 vCPUs (AMD EPYC, Intel Xeon).", "r²SCAN+rVV10 force constants in VASP, 4 runs (99 to 102 atoms): 1,253 to 2,084 s each on 16 vCPUs (AMD EPYC, Intel Xeon).", "r²SCAN+rVV10 elastic constants in VASP, 6 runs (99 to 102 atoms): 1,891 to 3,977 s each on 16 vCPUs (AMD EPYC, Intel Xeon).", "HSE06 levels in VASP, 4 runs (99 to 102 atoms): 318 to 375 s each on 16 vCPUs (AMD EPYC, Intel Xeon).", "r²SCAN optical spectrum in VASP, 4 runs (99 to 102 atoms): 772 to 1,516 s each on 16 vCPUs (AMD EPYC, Intel Xeon)."]}